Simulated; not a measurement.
{"formula": "La6BiP2S3", "space_group": "C2/m", "property": "plasma frequency and Fermi velocity", "method": {"name": "r²SCAN+rVV10", "program": "The DFT code and BoltzTraP2 26.3.1", "known_error": "In our tests on 28 metals, its plasma frequencies missed the measured ones by 13% in the median and were mostly too high, most of all in the magnets Fe and FeSn, at 1.7 and 2.6 times the measured."}, "notes": ["BoltzTraP2 interpolated the bands from 3554 irreducible k-points. The sums over the Fermi surface are at 300 K, without spin–orbit coupling. The plasma frequency is Drude's, unscreened. All electrons are taken to have one mean free path λ, which isn't calculated. Correlations that make electrons heavier are left out."], "values": {"plasma_frequency_eV": 3.18, "rms_fermi_velocity_1e5_m_per_s": 5.33, "resistivity_times_mean_free_path_1e-16_ohm_m2": 27.4, "lowest_plasma_frequency_eV": 2.7, "highest_plasma_frequency_eV": 3.61, "resistivity_times_mean_free_path_along_best_axis_1e-16_ohm_m2": 22.5, "resistivity_times_mean_free_path_along_worst_axis_1e-16_ohm_m2": 35.1}, "structure": {"cell": {"a": 18.623, "b": 4.285, "c": 8.584, "beta": 102.59}, "sites": [["La", "4i", 0.1686, 0, 0.5799], ["La", "4i", 0.174, 0, 0.095], ["La", "4i", 0.4972, 0, 0.729], ["Bi", "2a", 0, 0, 0], ["P", "4i", 0.3319, 0, 0.6646], ["S", "2c", 0, 0, 0.5], ["S", "4i", 0.3354, 0, 0.1672]], "relaxed_in": "r²SCAN+rVV10", "starting_structure": "a calculated one from the Alexandria database"}, "ground_state": {"method": "r²SCAN+rVV10", "program": "dft", "energy_above_hull_meV_per_atom": 55, "magnetic_order": "none"}, "notes_on_the_results": {"notes": ["The plasma frequency is 3.61 eV at 9° from a, 3.17 along b and 2.70 at 9° from the normal to the ab plane, with a root mean square of 3.18. On their own k-mesh, these sums have 0.38 states per eV and atom at the Fermi level.", "The resistivity times λ is 22.5 × 10⁻¹⁶ Ω m² at 10° from a, 27.2 along b and 35.1 at 10° from the normal to the ab plane, with a harmonic mean of 27.4."]}, "run_times": {"this_property": ["r²SCAN+rVV10 single point with band energies, 11 runs (12 atoms, 162 k-points): from 16 s (bands at 176 k-points) to 84 s (bands at 1,184 k-points) on 16 vCPUs, summing to 7.5 min.", "BoltzTraP2, band interpolation and Boltzmann transport, 4 runs (12 atoms, 4 bands): from 2 s (176 irreducible k-points) to 6 s (1,171 irreducible k-points) on 4 vCPUs (AMD EPYC), summing to 14 s.", "BoltzTraP2, band interpolation and Boltzmann transport (12 atoms, 4 bands, 3,554 irreducible k-points): 29 s on 32 vCPUs (AMD EPYC).", "Together these used 2.3 vCPU-hours."]}}